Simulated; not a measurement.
{"formula": "Sc2ZrMoO8", "space_group": "Cmmm", "property": "electric field gradients and quadrupole couplings", "method": {"name": "r²SCAN", "program": "dft", "known_error": "In our tests on 74 crystals, 83 quadrupole couplings of various elements lay typically 10% from the measured ones, and within 25% four times in five, though small ones can be far off."}, "notes": ["The gradients are for atoms at rest. Vzz is the tensor's principal value of largest size. A coupling is the size of eQVzz/h, for the isotope's tabulated quadrupole moment Q (Stone, IAEA, INDC(NDS)-0833, 2021). A site's number counts its element's sites in the structure's order.", "The remaining notes are on the crystal's structure and ground state.", "The gap in r²SCAN is typically 20 to 30% too narrow, by our tests."], "caution": "Some of these results are doubtful; see the notes after them.", "values": {"sites": {"Sc": {"Vzz_1e21_V_per_m2": -2.71, "asymmetry": 0.88, "Vzz_axis": "along c", "isotope": "45Sc", "quadrupole_coupling_size_MHz": 14.4, "highest_NQR_line_MHz": 2.83}, "Zr": {"Vzz_1e21_V_per_m2": -15.8, "asymmetry": 0.85, "isotope": "91Zr", "quadrupole_coupling_size_MHz": 67.1, "highest_NQR_line_MHz": 18.2}, "Mo": {"Vzz_1e21_V_per_m2": -6.71, "asymmetry": 0.79, "isotope": "95Mo", "quadrupole_coupling_size_MHz": 3.57, "highest_NQR_line_MHz": 0.978}, "O1": {"Vzz_1e21_V_per_m2": -0.72, "asymmetry": 0.84, "isotope": "17O", "quadrupole_coupling_size_MHz": 0.447, "highest_NQR_line_MHz": 0.121}, "O2": {"Vzz_1e21_V_per_m2": 1.74, "asymmetry": 0.05, "isotope": "17O", "quadrupole_coupling_size_MHz": 1.08, "highest_NQR_line_MHz": 0.322}, "O3": {"Vzz_1e21_V_per_m2": -3.34, "asymmetry": 0.24, "isotope": "17O", "quadrupole_coupling_size_MHz": 2.07, "highest_NQR_line_MHz": 0.613}}}, "structure": {"cell": {"a": 6.69, "b": 6.839, "c": 6.299}, "sites": [["Sc", "4k", 0, 0, 0.2482], ["Zr", "2b", 0.5, 0, 0], ["Mo", "2c", 0.5, 0, 0.5], ["O", "4g", 0.196, 0, 0], ["O", "4h", 0.2151, 0, 0.5], ["O", "8n", 0, 0.3121, 0.2718]], "relaxed_in": "r²SCAN", "starting_structure": "a calculated one from the Alexandria database"}, "ground_state": {"method": "r²SCAN", "program": "dft", "energy_above_hull_meV_per_atom": 76, "magnetic_order": "none"}, "notes_on_the_results": {"notes": ["Where the asymmetry is near 1, Vzz's sign and axis say little."]}, "run_times": {"this_property": ["r²SCAN single point with electric field gradients (12 atoms, 256 k-points): 12 s on 4 vCPUs (AMD EPYC)."]}}